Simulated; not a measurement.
{"formula": "TeSe2", "space_group": "C2", "property": "electronic permittivity and Born charges", "method": {"name": "HSE06 perturbation theory, with the ions held, on the structure from r²SCAN+rVV10", "program": "dft", "known_error": "In our tests of HSE06 on 19 crystals without moments, the electronic permittivity was typically 2% from the measured one, and at worst 35% too low."}, "notes": ["The indices and the reflectance, at normal incidence, hold well below the gap and above the vibrations, and the polarisability is by Clausius and Mossotti's relation. A single permittivity is a mean over directions, and the single index and the reflectance follow from the mean electronic permittivity. The principal indices are listed lowest first, and the birefringence is their spread.", "Tensors have x along a and y in the plane of a and b, and a Born tensor is that of the atom at its site's listed position, with a row for each direction of the field.", "The structure's stability wasn't tested in HSE06.", "The values leave out spin–orbit coupling.", "The remaining notes are on the crystal's structure and ground state.", "Without spin–orbit coupling, a narrow gap in r²SCAN+rVV10 of a compound of Sb, Te, Hg or Tl can be too wide as well as too narrow."], "caution": "Some of these results are doubtful; see the notes after them.", "values": {"electronic_permittivity": 13.4, "refractive_index": 3.66, "principal_refractive_indices": [3.326, 3.358, 4.216], "birefringence": 0.889, "reflectance_below_the_gap": 0.325, "electronic_polarisability_Å3_per_formula_unit": 16.6, "electronic_permittivity_tensor": [[11.6, 0, 1.9], [0, 11.3, 0], [1.9, 0, 17.2]], "born_charges_e": [{"site": "Te", "mean": 1.08, "tensor": [[-0.95, 0, -0.9], [0, 2.81, 0], [-1.91, 0, 1.38]]}, {"site": "Se", "mean": -0.54, "tensor": [[0.48, -0.71, 0.45], [-0.63, -1.4, 0.39], [0.96, 0.52, -0.69]]}]}, "structure": {"cell": {"a": 7.601, "b": 4.257, "c": 5.345, "beta": 91.11}, "sites": [["Te", "2a", 0, 0, 0], ["Se", "4c", 0.1157, 0.6172, 0.6599]], "relaxed_in": "r²SCAN+rVV10", "starting_structure": "a calculated one from the Alexandria database"}, "ground_state": {"method": "r²SCAN+rVV10", "program": "dft", "energy_above_hull_meV_per_atom": 0, "magnetic_order": "none"}, "notes_on_the_results": {"notes": ["Those differ slightly, which adds to the error of any difference between the runs, and can by itself fail a check.", "The field's first k-mesh was too coarse, so HSE06's response is from a finer one.", "Where the gap without exact exchange is narrow or closed, as it is here, HSE06's electronic permittivity can be far off.", "The remaining notes are on the crystal's structure and ground state.", "The crystal's relaxation began in space group P1 with 6 atoms in the primitive cell, and ended within 0.03 Å of the higher symmetry of space group C2."]}, "run_times": {"this_property": ["HSE06 single point (3 atoms, 90 k-points): 8 s on 16 vCPUs (AMD EPYC).", "HSE06 DFPT permittivity and Born charges with their ground state (3 atoms, 90 k-points): 6.1 min on 16 vCPUs (AMD EPYC).", "r²SCAN DFPT permittivity and Born charges with their ground state (3 atoms, 90 k-points): 1.7 min on 4 vCPUs (Intel Xeon).", "r²SCAN DFPT permittivity and Born charges with their ground state (3 atoms, 240 k-points, further k-points of its own for the field's response): 25 s on 16 vCPUs (AMD EPYC).", "HSE06 DFPT permittivity and Born charges with their ground state (3 atoms, 384 k-points, further k-points of its own for the field's response): 2.2 min on 32 vCPUs (AMD EPYC).", "Together these used 3.1 vCPU-hours."]}}